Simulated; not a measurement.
{"formula": "MgSn2Br6", "space_group": "C2/m", "property": "relaxed structure and formation energy", "method": {"name": "r²SCAN+rVV10", "program": "dft", "known_error": "On crystals of molecules or chains in our tests, it missed measured formation enthalpies by 0.07 eV per atom and volumes by 3% on average. Its competing phases and elements may have used any of our builds. Put on one zero, their energies agreed within 0.13 meV per atom in nine of ten, but about one magnetic run in fifty ended in another state."}, "notes": ["The values with spin–orbit coupling rest on a further run, with no atom moved. All the others leave it out.", "The hull is built from a list of measured and predicted phases of these elements, in the same method. Most of those were relaxed by a learned potential and then loosely by DFT, which in a few left the potential's cell as it was.", "A label such as Br1 counts that element's sites, in the structure's order.", "The formation energy is relative to hcp Mg, grey Sn and solid Br₂.", "Our list of phases has no other structure of this formula, so none was compared.", "The gap of a halide in r²SCAN+rVV10 is typically 25 to 35% too narrow, by our tests."], "caution": "Some of these results are doubtful; see the notes after them.", "structure": {"cell": {"a": 14.892, "b": 4.075, "c": 8.73, "beta": 88.87}, "sites": [["Mg", "2a", 0, 0, 0], ["Sn", "4i", 0.3816, 0, 0.6287], ["Br", "4i", -0.0347, 0, 0.2946], ["Br", "4i", 0.2472, 0, 0.3173], ["Br", "4i", 0.3807, 0, 0.9536]], "relaxed_in": "r²SCAN+rVV10", "before_relaxation": {"source": "a calculated one from the Alexandria database", "space_group": "C2/m", "cell": {"a": 16.366, "b": 4.166, "c": 9.729, "beta": 101.78}, "sites": [["Mg", "2a", 0, 0, 0], ["Sn", "4i", 0.3531, 0, 0.6653], ["Br", "4i", 0.0057, 0, 0.2719], ["Br", "4i", 0.2704, 0, 0.3217], ["Br", "4i", 0.384, 0, 0.9657]]}}, "values": {"formation_energy_eV_per_atom": -1.109, "energy_above_hull_meV_per_atom": 16, "cohesive_energy_eV_per_atom": 3.07, "band_gap_eV": 2.83, "gap_is_direct": false, "least_direct_gap_eV": 2.93, "density_g_per_cm3": 4.65, "volume_Å3_per_atom": 29.42, "magnetic_order": "none", "formation_energy_with_spin_orbit_eV_per_atom": -1.1, "band_gap_with_spin_orbit_eV": 2.77, "least_direct_gap_with_spin_orbit_eV": 2.86, "dimensions_of_bonding": 1, "is_polar": false, "nearest_neighbours_Å": {"Mg–Br": 2.61, "Sn–Br": 2.83}, "neighbours": {"Mg": "6 Br (2 at 2.61 and 4 at 2.74 Å) [MgBr₆ octahedron, angles 84 to 96°]", "Sn": "6 Br at 2.83 to 3.41 Å [2 more Br at 3.75 Å]", "Br1": "1 Mg at 2.61 Å and 2 Sn at 3.14 Å", "Br2": "3 Sn (2 at 2.83 and 1 at 3.41 Å, the nearest two 92° apart)", "Br3": "2 Mg at 2.74 Å and 1 Sn at 2.84 Å"}, "lowest_mixture_of_other_formulas": [{"formula": "SnBr2", "space_group": "Pnma", "share_of_atoms": 0.667, "formation_energy_eV_per_atom": -0.832, "structure_is_from": "the Materials Project"}, {"formula": "MgBr2", "space_group": "P-3m1", "share_of_atoms": 0.333, "formation_energy_eV_per_atom": -1.71, "structure_is_from": "the Materials Project"}], "energy_above_that_mixture_meV_per_atom": 16}, "notes_on_the_results": {"notes": ["DFT reaches this structure both by itself and after a learned potential has taken the relaxation's first steps. No distortion of lower symmetry was looked for, except any that an order of spins or orbitals brings, so the crystal may be unstable against one.", "The crystal's relaxation moved far from the starting structure.", "Through its 6 Br, Mg shares edges with 2 Mg and 4 Sn. Through its 6 Br, Sn shares edges with 2 Mg and 4 Sn.", "The strongest bonds, judged by their lengths, form chains, and the shortest contact between those is Sn–Br at 3.41 Å.", "No moments survive from a start with parallel spins.", "The band gap is indirect, from the zone-boundary point k = (1, 0, 0) to the zone-boundary point k = (1, 0, 0.5). The least direct gap lies at the zone-boundary point k = (1, 0, 0.5). Here k is in the reciprocal axes of the conventional cell."]}, "run_times": {"relaxation_and_ground_state": ["The learned potential PET-MAD, first guess at the structure, which DFT may not use (9 atoms): 19 s on 4 vCPUs (AMD EPYC).", "r²SCAN+rVV10 single point, 3 runs (9 atoms): from 5 s (24 k-points) to 57 s (36 k-points, spin-polarised) on 4 vCPUs, summing to 74 s.", "r²SCAN+rVV10 relaxation, 2 runs (9 atoms): 8 s (162 k-points, 2 steps) and 14 s (40 k-points, 10 steps) on 16 vCPUs (AMD EPYC).", "r²SCAN+rVV10 relaxation, 3 runs (9 atoms): from 9 s (24 k-points, 2 steps) to 69 s (25 k-points, 12 steps) on 4 vCPUs, summing to 89 s.", "r²SCAN+rVV10 single point with band energies (9 atoms, 40 k-points, bands at 86 k-points): 8 s on 16 vCPUs (AMD EPYC).", "r²SCAN+rVV10 single point with band energies, 2 runs (9 atoms, 40 k-points): 8 s (bands at 22 k-points) and 8 s (bands at 11 k-points) on 4 vCPUs.", "r²SCAN+rVV10+SOC single point with band energies (9 atoms, 24 k-points, bands at 12 k-points): 8 s on 16 vCPUs (AMD EPYC).", "Together these used 23 vCPU-minutes."]}}